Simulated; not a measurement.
{"formula": "TbInO3", "space_group": "P6_3cm", "property": "relaxed structure and ground state", "method": {"name": "PBE", "program": "our DFT code", "in_general": "The crystal is relaxed with density functional theory in our DFT code, a plane-wave PAW code, using PBE, a GGA functional, with spin. DFT starts from a learned potential's guess (PET-MAD or PET-OMat) where that lies near the starting structure, and from the starting structure too where the guess goes far. A few collinear magnetic orders are tried wherever a moment survives, and the relaxation keeps the starting symmetry unless such an order lowers it. All this is at 0 K, for perfectly ordered crystals, without zero-point energy, spin–orbit coupling, a Hubbard U or long-range dispersion forces.", "caveats": ["Holding 4f in the core can leave false steps in formation energy against La and Lu, which keep it in the valence. We haven't measured them in PBE. A frozen 4f shell overstates the lanthanides' contraction. In our r²SCAN tests against measured cells, insulators' volumes were typically 2% too large with Pr or Nd and 1 to 2% too small with Dy to Tm, against 0.5% too large with Y, La or Lu.", "Tb's filled 4f level can really lie above the anions' bands, and narrow the gap greatly. Tb₂O₃'s measured optical gap is 3.8 eV (quoted by Gillen et al., arXiv:1208.0503), while in our test HSE06 gave 5.1 with that shell frozen.", "Our PAW files hold the 4f electrons of Tb in the core, as those of a trivalent ion, so its 4f moments and levels are left out unless a method treats that shell by name."]}, "notes": ["Tb is calculated as trivalent, with its 4f electrons held in the core, so their moment and levels are left out. Its PAW file is pslibrary's, regenerated by Quantum ESPRESSO 7.5's atomic code with an added f projector that was set by agreement with VASP.", "Holding 4f in the core can leave false steps in formation energy against La and Lu, which keep it in the valence. We haven't measured them in PBE. A frozen 4f shell overstates the lanthanides' contraction. In our r²SCAN tests against measured cells, insulators' volumes were typically 2% too large with Pr or Nd and 1 to 2% too small with Dy to Tm, against 0.5% too large with Y, La or Lu. Tb's filled 4f level can really lie above the anions' bands, and narrow the gap greatly. Tb₂O₃'s measured optical gap is 3.8 eV (quoted by Gillen et al., arXiv:1208.0503), while in our test HSE06 gave 5.1 with that shell frozen."], "structure": {"cell": {"a": 6.377, "c": 12.379}, "sites": [["Tb", "2a", 0, 0, 0], ["Tb", "4b", "1/3", "2/3", 0.0367], ["In", "6c", 0.3336, 0, 0.2707], ["O", "2a", 0, 0, 0.3033], ["O", "4b", "1/3", "2/3", 0.241], ["O", "6c", 0.3058, 0, 0.0992], ["O", "6c", 0.3624, 0, 0.4401]], "relaxed_in": "PBE", "starting_structure": "a measured one from the Crystallography Open Database", "before_relaxation": {"space_group": "P6_3cm", "cell": {"a": 6.309, "c": 12.307}, "sites": [["Tb", "2a", 0, 0, 0], ["Tb", "4b", "1/3", "2/3", 0.0321], ["In", "6c", 0.334, 0, 0.2688], ["O", "2a", 0, 0, 0.3], ["O", "4b", "1/3", "2/3", 0.246], ["O", "6c", 0.317, 0, 0.1001], ["O", "6c", 0.3654, 0, 0.4367]]}}, "values": {"volume_Å3_per_atom": 14.53, "density_g_per_cm3": 7.35, "formation_energy_eV_per_atom": -2.548, "band_gap_eV": 2.03, "least_direct_gap_eV": 2.16, "magnetic_order_without_4f_moments": "none"}, "measured": ["Measured at an unlisted temperature: a = 6.309 Å and c = 12.307 Å (Min et al., Crystals, 2023; COD 1568586). The relaxed volume is 2.8% larger. In the measured cell, the relaxed fractional coordinates put every atom within 0.08 Å of its measured place."], "notes_on_the_results": {"notes": ["Relaxed TbInO₃: space group P6_3cm, 30 atoms in the primitive cell, 14.53 Å³ per atom, 7.35 g/cm³", "Neighbours: Tb1 and Tb2 have 7 O at 2.30 to 2.53 Å. In has 5 O at 2.11 to 2.17 Å [InO₅ trigonal bipyramid]. O1 and O2 have 3 In at 2.16 to 2.17 Å and 1 Tb at 2.43 to 2.53 Å. O3 and O4 have 1 In at 2.11 to 2.13 Å and 3 Tb at 2.30 to 2.43 Å. The shortest Tb–In distance is 3.55 Å, In–In 3.68 Å and Tb–Tb 3.68 Å.", "Formation energy: −2.548 eV per atom, from hcp Tb (space group P6_3/mmc), tetragonal In (space group I4/mmm) and O₂ molecules.", "Magnetism: no moments survive from a start with parallel spins. Tb's 4f moment is left out, since its 4f electrons are held in the core.", "Band gap (PBE): 2.03 eV, indirect, from a point near k = (0.39, 0, 0) to Γ. The least direct gap is 2.16 eV, at Γ. Here k is in the reciprocal axes of the conventional cell."]}, "run_times": {"this_calculation": ["The learned potential PET-OMat, first guess at the structure, which DFT may not use (30 atoms): 9 s on 4 vCPUs (AMD EPYC).", "Our DFT code, PBE single point, 2 runs (30 atoms): 22 s (108 k-points) and 34 s (32 k-points, spin-polarised) on 4 vCPUs (AMD EPYC).", "Our DFT code, PBE relaxation (30 atoms, 32 k-points, 7 steps): 76 s on 4 vCPUs (AMD EPYC).", "Our DFT code, PBE single point with band energies (30 atoms, 32 k-points, bands at 40 k-points): 35 s on 16 vCPUs (AMD EPYC).", "Our DFT code, PBE single point with band energies (30 atoms, 32 k-points, bands at 13 k-points): 30 s on 4 vCPUs (AMD EPYC).", "Together these used 21 vCPU-minutes."]}}